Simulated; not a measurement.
{"formula": "LiFeSe4O10", "space_group": "Pnc2", "property": "lattice thermal conductivity", "of": {"temperature_K": 600}, "method": {"name": "the phonons' Boltzmann equation with three-phonon, four-phonon and isotope scattering but none by spins, and wave-like tunnelling between branches, on forces from r²SCAN+U", "program": "The DFT code, phono3py 4.13 and FourPhonon 1.3, with our own scripts for the force constants", "known_error": "In our tests near 300 K, some in PBEsol, crystals that were too anharmonic for this method or had imaginary modes came out at 0.3 to 4 times the measured value."}, "notes": ["The crystal is taken as perfectly ordered, and any mixing of its elements on one kind of site, as in a solid solution, would usually lower the conductivity, and greatly if their masses differ widely.", "The forces are those of the antiferromagnetic state that was calculated, at 0 K. Heat that the spins carry is left out, and so is their scattering of phonons. That scattering would lower the lattice's part, above all where the spins are disordered. In our test at 300 K, MnF₂, MnO and MnTe, and NiO and Fe₂O₃ with a U, came out at 0.7 to 1.4 times their measured conductivities, but Cr₂O₃ at 3.4 times.", "An element's sites are numbered in the order in which the structure lists them.", "Wavevectors q are in the reciprocal axes of the conventional cell.", "The remaining notes are on the crystal's structure and ground state.", "In our tests on oxides, the gap in r²SCAN with a U missed measured ones by 0.5 eV on average, and was about as often too wide as too narrow.", "r²SCAN+U can choose the wrong magnetic order, or give one to a crystal that really has none."], "caution": "Some of these results are doubtful; see the notes after them.", "structure": {"cell": {"a": 5.992, "b": 6.807, "c": 10.336}, "sites": [["Li", "2a", 0, 0, 0], ["Fe", "2b", 0.5, 0, 0.1233], ["Se", "4c", 0.2213, 0.1305, 0.7233], ["Se", "4c", 0.2767, 0.6354, 0.913], ["O", "2a", 0, 0, 0.633], ["O", "2b", 0.5, 0, 0.4944], ["O", "4c", 0.0875, 0.2017, 0.8546], ["O", "4c", 0.2213, 0.1638, 0.1287], ["O", "4c", 0.3134, 0.6506, 0.4923], ["O", "4c", 0.398, 0.6844, 0.7691]], "relaxed_in": "r²SCAN+U (U = 2.5 eV on Fe)", "starting_structure": "a calculated one from the Materials Project"}, "values": {"conductivity_W_per_m_K": null}, "ground_state": {"method": "r²SCAN+U", "program": "dft", "energy_above_hull_meV_per_atom": 3, "magnetic_order": "antiferromagnetic"}, "notes_on_the_results": {"notes": ["The conductivity isn't settled, since at 600 K the calculated widths of its phonons are on average 8.3% of their frequencies, and we trust this perturbation theory only up to 8%. The fitted force constants give no imaginary phonon.", "The solution itself came to 1.16 W/(m K), as a mean over directions. That and the figures below may be far off, and count as no values. In our tests, crystals that were too anharmonic mostly came out at 0.4 to 0.9 times their measured conductivities, but CuI at 4 times. The force constants were fitted to the forces in 36 randomly displaced supercells, with Born charges found by perturbation theory with PBEsol+U, on the crystal as relaxed in that, with a U of 3.5 eV on Fe.", "By direction, the solution came to 1.01 W/(m K) along a, 1.43 along b and 1.05 along c.", "The heat capacity is 2.90 MJ/(m³ K). In displacements as large as classical thermal motion's, the cubic forces are 23% of the harmonic ones. The strongest bonds set that figure, which says little of a loosely held atom. Over all the modes, most of which carry little heat, the phonons' widths are on average 8.3% of their frequencies. Four-phonon collisions make 20% of the scattering of those that carry the heat.", "Half of the heat is carried by phonons below 47 cm⁻¹, and nine tenths below 157, in a spectrum that reaches 902 and whose widest gap runs from 587 to 698. Half is carried by free paths of over 7.5 nm, in modes that hold 0.57% of the heat capacity. Half is carried by phonons that are faster than 2.3 km/s, and half by those that live longer than 3.0 ps. These medians follow whichever modes still carry the heat, so more scattering can raise them.", "By frequency, in steps of 50 cm⁻¹ from zero, the shares of the heat are 56, 29, 5, 2, 1, 0, 1, 1 and 0%, with 5% above 450. By branch, counted from the lowest at each wavevector, the first 6 carry 27, 24, 18, 3, 7 and 1%, and the other 90 together 19%.", "These are the 8 modes with the largest shares of the heat on this mesh of 147 wavevectors, each with its number of equivalent wavevectors, its frequency, speed and lifetime, and their joint share: branch 3 at q = (0, 1/7, 0), ×2, 36 cm⁻¹, 4.8 km/s, 9.5 ps, 7.0%; branch 1 at q = (1/7, 1/7, 0), ×4, 25 cm⁻¹, 2.3 km/s, 14 ps, 4.7%; branch 3 at q = (1/7, 0, 0), ×2, 31 cm⁻¹, 3.6 km/s, 7.9 ps, 4.1%; branch 5 at q = (0, 0, 1/3), ×2, 56 cm⁻¹, 4.7 km/s, 2.9 ps, 3.7%; branch 2 at q = (0, 1/7, 1/3), ×4, 38 cm⁻¹, 2.6 km/s, 5.1 ps, 3.0%; branch 2 at q = (1/7, 1/7, 1/3), ×8, 44 cm⁻¹, 2.1 km/s, 4.2 ps, 2.8%; branch 2 at q = (0, 1/7, 0), ×2, 23 cm⁻¹, 3.1 km/s, 8.9 ps, 2.7%; branch 2 at q = (1/7, 0, 0), ×2, 25 cm⁻¹, 3.0 km/s, 7.5 ps, 2.6%. The modes nearest Γ also stand for the longer waves that the mesh misses, so their shares, and those of the lowest frequencies, depend on the mesh. The four-phonon rates are sampled at random, so the lifetime and share of a mode that is scattered mostly that way can be far off.", "It would be 14% higher without four-phonon scattering, the same with one isotope of each element, and the same by relaxation times. Tunnelling between modes gives 52% of it, or 0.60 W/(m K), which is left out of the shares of the heat above. Our own correction for the longest sound waves, which phono3py's mesh samples poorly, gives 8% of the conductivity. In grains of 100 nm, whose walls scatter every phonon, it is 1.10 W/(m K), or 95% as much. That includes 0.60 W/(m K) of tunnelling, which was calculated again with the walls' scattering added to the modes' widths. Of the heat in those grains, tunnelling aside, half is carried below 48 cm⁻¹ and nine tenths below 182, and the lowest three branches carry 66%. With tunnelling, the conductivity within such a grain is 0.95 W/(m K) along a, 1.33 along b and 1.02 along c. Tunnelling isn't calculated again for the mean values without four-phonon scattering and with one isotope of each element, but is held at 0.60 W/(m K).", "By the fitted force constants, the lowest optical mode at Γ is 57 cm⁻¹, moving the atoms mostly along a, with 65% of its kinetic energy on Se (35% on Se2 and 31% on Se1) and 31% on O; and the lowest mode of the waves that double the cell, at q = (0, 0, 1/2), is 38 cm⁻¹, with 64% of its kinetic energy on Se (33% on Se2 and 31% on Se1) and 29% on O. Under 40 cm⁻¹ the fit can be off by tens of cm⁻¹, and can hide a weak instability. A mode can be low because its atoms are heavy, so these shares needn't show which atom is held most loosely.", "At 600 K its phonons are strongly damped. Heat then also shifts their frequencies, which is left out, and can change the value by a third or more.", "A separate calculation of its harmonic spectrum, by frozen waves, found no imaginary mode at its own wavevectors."]}, "run_times": {"this_property": ["Drawing of randomly displaced supercells: 5 s on 4 vCPUs (AMD EPYC).", "r²SCAN+U single point, 40 runs (spin-polarised): from 39 s (192 atoms, 1 k-point) to 5.4 min (320 atoms, 2 k-points) on 16 vCPUs (Intel Xeon), summing to 95 min.", "PBEsol+U single point, 2 runs (64 atoms, spin-polarised): 12 s (12 k-points) and 29 s (54 k-points) on 16 vCPUs (AMD EPYC).", "PBEsol+U relaxation (64 atoms, 12 k-points, spin-polarised, 8 steps): 33 s on 16 vCPUs (AMD EPYC).", "PBEsol+U single point with band energies, 2 runs (64 atoms, 54 k-points, spin-polarised): 56 s (bands at 11 k-points) and 3.6 min (bands at 47 k-points) on 16 vCPUs.", "PBEsol+U DFPT permittivity and Born charges with their ground state (64 atoms, 24 k-points, further k-points of its own for the field's response, spin-polarised): 5.7 min on 16 vCPUs (Intel Xeon).", "phono3py and FourPhonon, phonon Boltzmann transport with three-phonon scattering and randomly sampled four-phonon processes, after a fit of force constants to given forces (32 atoms, 147 three-phonon q-points): 11 min on 16 vCPUs (AMD EPYC).", "Together these used 31 vCPU-hours."]}}